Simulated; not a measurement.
{"title": "GeH₂(g) + Cl* → GeH₂Cl*, at a surface Ge atom on Cl-covered Ge(110)", "sort": "insertion in a surface bond", "process": "epitaxy on Ge from the vapour, or its doping, pretreatment or contamination", "equation": "GeH₂(g) + Cl* → GeH₂Cl*", "surface": "Cl-covered Ge(110): unreconstructed. Each dangling bond bears Cl. That layer is crowded, so taking an atom from it also relieves strain. The site is a surface Ge atom. In the equation, * marks a group on the surface.", "molecules": ["germylene"], "series": [{"series": "insertion in a surface bond, as the reaction changes (crystal: Ge; face: (110); cover of the other sites: Cl; at a surface Ge atom)", "what_changes": "the reaction", "here": "GeH₂(g) + Cl* → GeH₂Cl*"}, {"series": "insertion in a surface bond, as the crystal changes (reaction: GeH₂(g) + Cl* → GeH₂Cl*; face: (110); cover of the other sites: Cl)", "what_changes": "the crystal", "here": "Ge, at a surface Ge atom"}, {"series": "insertion in a surface bond, as the face changes (reaction: GeH₂(g) + Cl* → GeH₂Cl*; crystal: Ge; cover of the other sites: Cl; at a surface Ge atom)", "what_changes": "the face", "here": "(110)"}], "method": {"slab": "The slab has 5 atomic layers, and was built at the bulk's r²SCAN+rVV10 lattice constants. Its lowest layer is held, as is the underside's ending of H. The top's reconstruction and cover were chosen, and weren't tested against others. For this record DFT relaxed all but the 24 held atoms of the slab's 84 (Ge₆₀H₁₂Cl₁₂), in a periodic cell of 12.00 by 11.31 Å at 90° (1.36 nm²) that is 27.5 Å high.", "dft": "Plane-wave PAW DFT in our DFT code, with a cutoff of 510 eV (around which the plane waves fade out), a 2×2 mesh of k-points shifted from Γ by 0.5 and 0.5 of a step, Gaussian smearing of 0.02 eV and a dipole correction. Each gas is one molecule in a box, at the same cutoff. Structures were converged on r²SCAN+rVV10's own forces, to 0.03 eV/Å unless a doubt says otherwise, by our optimiser, in which a learned potential only chooses the next point. Each energy is then a single point with a search for lower electronic states, magnetic ones included. The values in HSE06-D3(BJ), rev-vdW-DF2, RPBE and ωB97M-V are such single points on r²SCAN+rVV10's structures, and not those methods' own minima or saddles. RPBE has no dispersion term, so can put a state that dispersion binds, as it does a large adsorbed molecule, far too high.", "search": "Paths were searched with the potential PET-MAD (PET-MAD-S 1.6, learned from r²SCAN without spin), with D3(BJ) added. From 1 choice of reacting atoms it relaxed 136 poses with the bonds half made, tried to climb from 22 of them to saddles, and drove the bonds from 26 other starts, and found 3 paths, repeats included. 2 of the lowest paths were then tried in DFT. The record gives one that runs downhill from the gas if there is one, and otherwise the lowest, preferring those without side reactions. A lower path, or another reaction altogether, may exist. Any barrier between the gas and the path's start wasn't searched for in DFT.", "warnings": "The optimiser's points go through the program's interface for dynamics, which can warn of a trajectory's energy whenever the search jumps to an unrelated structure. A real change of electronic state at a given structure shows against its single point, and is then listed as a doubt."}, "known_errors": ["This sort of step hasn't been checked against measurements. Where 17 of our saddles' energies from the gas were set against experiments, mostly for small molecules on silicon and metals, r²SCAN+rVV10 was off by 0.38 eV on average (70% of their mean size), and too low in 16. On the same structures the error was 0.30 eV (55%) in rev-vdW-DF2, 0.28 eV (51%) in RPBE.", "In 94 random steps of this kind, a second search with two to four times the tries found a path more than 0.1 eV lower, or one with no barrier, in 6, where barriers averaged 1.0 eV. Six slower ones hadn't ended, and neither search can find a mechanism that wasn't among its routes.", "On our structures, mostly of non-metals, VASP's single points repeated 133 of r²SCAN+rVV10's barriers to 0.008 eV on average (1% of their mean size), and 159 reaction energies to 0.012 eV (1%). A finer k-mesh moved such values by under 0.01 eV on average (under 1%), and by 0.17 eV at most.", "Energies are electronic ones, extrapolated to no smearing, with no zero-point, thermal or entropy terms and no spin–orbit coupling. They hold for this slab and coverage, and the slab's size wasn't varied for this case."], "doubts": ["Some of these results are doubtful; see the notes after them."], "reacting_bonds": {"site_and_mechanism": "the Ge atom enters the Ge–Cl bond", "bonds_to_form": ["Ge85–Ge8", "Ge85–Cl83"], "bonds_to_break": ["Ge8–Cl83"]}, "outcome": "No saddle was found, and the barrier is unknown. The atoms were dragged into the product's bonding, and fell out of it when they were let go.", "values": [{"quantity": "barrier", "definition": "No saddle was found, in r²SCAN+rVV10. The other methods didn't test that.", "eV": null}], "states": {"about": "All of these are r²SCAN+rVV10's, unless a key names another method. An atom's number is its place in the cell, and a bonded neighbour is any atom within about 1.3 times the sum of the covalent radii, which at a saddle can be a mere contact. Energies count from the surface before the step, with any arriving gas far away. Stiff vibrations are the harmonic ones above 1300 cm⁻¹, of the atoms around the reacting bonds alone. Bader's charges are left out where their basins were doubtful, and on a slab with covalent bonds between like atoms, where their signs can mislead. Löwdin's are on another scale, and are too positive by the electrons that their orbitals miss, as their mean shows. A slab's gap and edges are those of the whole thin slab at its k-points, surface states and underside included, so they aren't the material's own. Those points omit Γ, so they can overstate even the slab's gap, and serve only to compare states. Where a molecule has no bound empty level, its LUMO is a state of its box. The dipole is the whole cell's, and is positive where its positive end is on top.", "in_order": [{"state": "the surface before the step", "is": "a minimum", "lengths_Å": {"Ge8–Cl83": 2.14}, "bonded_neighbours_Å": {"Ge8": "Cl83 2.14, Ge5 2.41, Ge4 2.41, Ge20 2.43", "Cl83": "Ge8 2.14"}, "loewdin_charges_e": {"Ge8": 0.3, "Cl83": -0.18, "mean of all atoms": 0.03}, "gap_eV": {"r²SCAN+rVV10": 1.99, "HSE06-D3(BJ)": 2.4}, "band_edges_from_the_vacuum_eV": {"r²SCAN+rVV10": {"highest_filled": -6.7, "lowest_empty": -4.71}, "HSE06-D3(BJ)": {"highest_filled": -6.96, "lowest_empty": -4.56}}, "dipole_e_Å": -1.37}, {"state": "the arriving gas", "is": "a molecule of GeH₂", "stiff_vibrations_per_cm": [1905, 1916], "bonded_neighbours_Å": {"Ge85": "H86 1.59, H87 1.59"}, "loewdin_charges_e": {"Ge85": 0.25, "mean of all atoms": 0.04}, "homo_lumo_gap_eV": {"r²SCAN+rVV10": 2.47, "HSE06-D3(BJ)": 3.18}}, {"state": "the path's start", "is": "a minimum", "energy_eV": -1.14, "lengths_Å": {"Ge85–Ge8": 2.44, "Ge85–Cl83": 3.14, "Ge8–Cl83": 3.43}, "stiff_vibrations_per_cm": [2170, 2238], "bonded_neighbours_Å": {"Ge8": "Ge4 2.42, Ge5 2.43, Ge85 2.44, Ge20 2.45", "Cl83": "Ge11 2.20", "Ge85": "H87 1.51, H86 1.52, Cl84 2.30, Ge8 2.44"}, "loewdin_charges_e": {"Ge8": 0.0, "Cl83": -0.22, "Ge85": 0.51, "mean of all atoms": 0.03}, "gap_eV": {"r²SCAN+rVV10": 1.34, "HSE06-D3(BJ)": 1.72}, "dipole_e_Å": -0.95, "other_bonds_since_the_reactants": "Ge11–Cl83 and Cl84–Ge85 formed, and Ge11–Ge23 parted"}, {"state": "the path's end", "is": "no minimum, but the point to which the atoms were dragged", "energy_eV": -1.06, "lengths_Å": {"Ge85–Ge8": 2.42, "Ge85–Cl83": 2.76, "Ge8–Cl83": 3.51}, "other_bonds_since_the_reactants": "Ge11–Cl83 and Cl84–Ge85 formed, and Ge11–Ge23 parted"}]}, "structures": {"about": "Positions in Å of the reacting groups and the atoms that hold them, with the vacuum along +z. The slab is periodic in its plane, so two bonded atoms may be printed a cell apart. The minima and saddles are r²SCAN+rVV10's.", "the path's start": "Ge4 2.06 4.34 15.02; Ge5 6.00 4.33 15.19; Ge8 4.03 5.75 15.18; Ge11 5.87 10.56 16.30; Ge20 4.16 7.24 13.24; Cl83 5.45 8.45 16.75; Cl84 2.11 4.30 17.57; Ge85 3.57 6.08 17.55; H86 4.65 5.61 18.51; H87 2.67 7.18 18.07"}, "notes_on_the_results": {"doubts": ["The path's start is a minimum at -1.14 eV in r²SCAN+rVV10, in which Ge8–Cl83 parted already. No saddle was located for that, and the path covers only the way on from there.", "By the path's start, Ge11–Ge23 parted too. The equation doesn't show that, and the energies include it."]}, "run_times": ["relaxations with the learned potential PET-MAD and D3(BJ) (84 atoms): 39 s on 8 vCPUs (AMD EPYC).", "search for the step's paths with the learned potential PET-MAD and D3(BJ) (87 atoms): 3,960 s on 16 vCPUs (AMD EPYC).", "r²SCAN+rVV10 relaxation in our DFT code, with the learned potential PET-MAD choosing the steps, 3 runs (84 to 87 atoms): 97 to 175 s each on 16 vCPUs (AMD EPYC, Intel Xeon).", "r²SCAN+rVV10 single point in our DFT code, with a search for lower electronic states, 5 runs (84 to 87 atoms): 140 to 374 s each on 16 vCPUs (AMD EPYC, Intel Xeon 6975P-C).", "r²SCAN+rVV10 relaxation of a molecule in our DFT code, with the learned potential PET-MAD choosing the steps (3 atoms): 18 s on 8 vCPUs (AMD EPYC).", "r²SCAN+rVV10 single point of a molecule in our DFT code, with a search for lower electronic states (3 atoms): 21 s on 8 vCPUs (AMD EPYC).", "r²SCAN+rVV10 search for saddles and their ends in our DFT code, with the learned potential PET-MAD choosing the steps (87 atoms): 1,971 s on 16 vCPUs (AMD EPYC).", "rev-vdW-DF2 single point of a molecule in our DFT code, with a search for lower electronic states (3 atoms): 18 s on 8 vCPUs (AMD EPYC).", "RPBE single point of a molecule in our DFT code, with a search for lower electronic states (3 atoms): 14 s on 8 vCPUs (AMD EPYC).", "HSE06-D3(BJ) single point of a molecule in our DFT code, with a search for lower electronic states (3 atoms): 18 s on 8 vCPUs (AMD EPYC).", "ωB97M-V single point of a molecule in our DFT code, with a search for lower electronic states (3 atoms): 42 s on 8 vCPUs (AMD EPYC).", "rev-vdW-DF2 single point in our DFT code, with a search for lower electronic states, 2 runs (84 to 87 atoms): 95 to 103 s each on 16 vCPUs (AMD EPYC).", "RPBE single point in our DFT code, with a search for lower electronic states, 2 runs (84 to 87 atoms): 72 to 128 s each on 16 vCPUs (AMD EPYC).", "HSE06-D3(BJ) single point in our DFT code, with a search for lower electronic states (84 atoms): 20 s on one H200.", "ωB97M-V single point in our DFT code, with a search for lower electronic states (84 atoms): 62 s on one H200.", "HSE06-D3(BJ) single point in our DFT code, with a search for lower electronic states (87 atoms): 1,535 s on 16 vCPUs (Intel Xeon).", "ωB97M-V single point in our DFT code, with a search for lower electronic states (87 atoms): 4,275 s on 16 vCPUs (Intel Xeon).", "r²SCAN+rVV10 force constants by finite differences in our DFT code (3 atoms): 59 s on 8 vCPUs (Intel Xeon).", "r²SCAN+rVV10 force constants by finite differences in our DFT code, 2 runs (84 to 87 atoms): 500 to 670 s each on 16 vCPUs (AMD EPYC)."]}